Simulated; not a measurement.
{"formula": "Ca5P3H", "space_group": "P6_3/mcm", "property": "spin–orbit splittings at the band edges", "method": {"name": "r²SCAN with spin–orbit coupling", "program": "dft", "known_error": "In our tests on 11 semiconductors with no atom heavier than tellurium, r²SCAN's split-off energies were typically 5% under the measured ones (in Carrier and Wei, arXiv:cond-mat/0403409), while its gaps are usually too narrow, and its spin splittings have had only one test against measurement (Sakano et al., arXiv:1205.3005)."}, "notes": ["The bands, and so the gap, were made self-consistent with spin–orbit coupling, with no atom moved.", "The crystal has an inversion, which with time reversal keeps every level twofold, so no band's spins are split.", "Coordinates of k are in the reciprocal axes of the conventional cell."], "structure": {"cell": {"a": 8.245, "c": 6.555}, "sites": [["Ca", "4d", "1/3", "2/3", 0], ["Ca", "6g", 0.2492, 0, 0.25], ["P", "6g", 0.6094, 0, 0.25], ["H", "2b", 0, 0, 0]], "relaxed_in": "r²SCAN", "starting_structure": "a calculated one from the Materials Project"}, "values": {"r²SCAN_gap_without_the_coupling_eV": 0.99, "r²SCAN_gap_with_the_coupling_eV": 0.99, "valence_top_at": "Γ", "conduction_bottom_at": "near k = (0.29, 0.27, 0)", "valence_spin_splitting_meV": 0, "valence_spin_splitting_coefficient_α_eV_Å": 0, "conduction_spin_splitting_meV": 0, "conduction_spin_splitting_coefficient_α_eV_Å": 0}, "ground_state": {"method": "r²SCAN", "program": "dft", "energy_above_hull_meV_per_atom": 0, "magnetic_order": "none"}, "notes_on_the_results": {"notes": ["Without the coupling, neither edge is a threefold level that lies clear of the other bands, so no split-off energy is given.", "The remaining notes are on the crystal's structure and ground state.", "At its size, the gap in r²SCAN is typically 20 to 40% too narrow, by our tests, and can be under half the real one."]}, "run_times": {"this_property": ["r²SCAN+SOC single point with band energies (18 atoms, 4×4×4 k-mesh, with a search for the band edges over many further k-points): 12 s on 16 vCPUs (AMD EPYC)."]}}